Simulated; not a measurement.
{"reaction": "[ZnCl(NEtMe)]2 → 2 ZnCl(NEtMe)", "what": "Splitting the dimer of chloro(ethylmethylamido)zinc, in the gas", "ligands": {"NEtMe": "ethylmethylamido"}, "about": "Each species is calculated as one uncharged molecule in vacuum, in its lowest form found, whatever its form in a real solid, liquid or vapour. Molecules are chosen to fill series, and some have never been made.", "series": ["Splitting the dimer of Zn(NEtMe)Z, in the gas", "Splitting the dimer of ZnClZ, in the gas"], "method": {"program": "The DFT code, in Gaussian basis sets, with all electrons and scalar relativity (X2C).", "structures": "Shapes, conformers and spins were searched with the learned potential OrbMol-v2. The lowest few of each spin were then relaxed in PBE0-D3(BJ), which also gave the harmonic vibrations. That used x2c-TZVPPall on C and H, and the energies' basis on other atoms.", "energies": "Single points on those structures, each with a search for lower electronic states, in x2c-TZVPPall (quadruple zeta from K on) with added diffuse functions, and with no counterpoise correction. Open shells are unrestricted, and so is a singlet where that lowers it. Each species has the spin that is lowest in ωB97M-V, which is the main method. ωB97M(2) is a double hybrid.", "CCSD(T)": "On restricted Hartree–Fock orbitals, in x2c-TZVPPall, plus MP2's change on going to x2c-QZVPPall with added diffuse functions. Hf to Hg instead have cc-pwCVTZ-PP and cc-pwCVQZ-PP, with core potentials. The valence is correlated, with any shells just under it, and the rest is frozen. It isn't extrapolated to a complete basis.", "thermal_terms": "An ideal gas at 1 bar, of rigid rotors with PBE0-D3(BJ)'s unscaled harmonic vibrations. The entropy of modes under about 100 cm⁻¹ is damped by Grimme's formula. Only one conformer counts, so entropies and free energies of floppy molecules are rough. All the methods share these terms, and the spin–orbit shift.", "charges_and_bond_orders": "Intrinsic charges and spin populations come from the DFT code's own form of intrinsic atomic orbitals, and bond orders are Wiberg–Mayer indices in similar orbitals.", "spin_orbit_coupling": "Only degenerate radicals' first-order lowering is counted, from their PBE0 orbitals, or for a free atom from the DFT code's built-in PBE atom."}, "check_against_measurements": "This reaction counts as unchecked, as the check had too few cases like it. On 20 measured enthalpies of splitting dimers (halides of Li, Na, K, Al, Ga, In, Sn and Fe, and Al2Me6), ωB97M-V is off by a mean of 5 kJ/mol (3.1%), and passes the marks that were set beforehand.", "check_of_the_search": "Of 139 random reactions that were searched again, with 2.5 times the effort and other random starts, 0 of 263 species and 2 of 32 saddles came out over 4 kJ/mol lower. The largest fall in a barrier was 41 kJ/mol (13%). The reaction enthalpies moved by a mean of 0.1 kJ/mol (0.04%). That leaves out 1 whose repeat hadn't ended.", "doubts": ["Some of these results are doubtful; see the notes after them."], "products_less_reactants": {"enthalpy_at_298_K_kJ_per_mol": {"ωB97M-V": 178.6, "PBE0-D3(BJ)": 178.0, "r²SCAN-D4": 178.6, "ωB97M(2)": 186.4, "CCSD(T)": 204.9}, "agreement": "The 5 values agree on its sign. They span 27 kJ/mol, or 15% of ωB97M-V's.", "its_parts_kJ_per_mol": {"ωB97M-V electronic energy": 185.8, "spin–orbit shift": 0.0, "PBE0-D3(BJ) zero-point energy": -8.2, "heating to 298 K": 0.9}, "PBE0-D3(BJ)_entropy_at_298_K_J_per_mol_K": 217, "ωB97M-V_Gibbs_energy_at_1_bar_kJ_per_mol": {"298 K": 114, "500 K": 69, "700 K": 25}, "D3(BJ)_dispersion's_part_of_PBE0's_value_kJ_per_mol": 34.4}, "ceilings_on_the_rate": {"method": "A rough ceiling, as no path was searched: the equilibrium constant, times the rate at which the two products would rejoin if every collision of hard spheres 5 Å across did so, and at most kT/h. A barrier to rejoining, a change of spin or the need to line up makes the real rate lower, perhaps by powers of ten. It's the forward rate alone, in the high-pressure limit, so a small molecule at a reactor's pressure can be far slower, and a surface far faster. The rates aren't checked against measurements, and an error of 10 kJ/mol changes one 8-fold at 300 °C. The methods share their entropies, whose error can be tenfold too, and isn't in the spread.", "200 °C": {"log10_of_the_rate_per_s": {"ωB97M-V": 1.1, "PBE0-D3(BJ)": 1.1, "r²SCAN-D4": 1.1, "ωB97M(2)": 0.2, "CCSD(T)": -1.8}, "spread_across_methods_in_powers_of_ten": 3.0, "in_ωB97M-V": {"set_by": "the products' parting", "ΔH_kJ_per_mol": 176, "log10_of_the_prefactor_of_exp(−ΔH/RT)_per_s": 20.5}}, "300 °C": {"log10_of_the_rate_per_s": {"ωB97M-V": 4.5, "PBE0-D3(BJ)": 4.5, "r²SCAN-D4": 4.5, "ωB97M(2)": 3.8, "CCSD(T)": 2.1}, "spread_across_methods_in_powers_of_ten": 2.4, "in_ωB97M-V": {"set_by": "the products' parting", "ΔH_kJ_per_mol": 174, "log10_of_the_prefactor_of_exp(−ΔH/RT)_per_s": 20.4}}, "400 °C": {"log10_of_the_rate_per_s": {"ωB97M-V": 6.9, "PBE0-D3(BJ)": 6.9, "r²SCAN-D4": 6.9, "ωB97M(2)": 6.2, "CCSD(T)": 4.8}, "spread_across_methods_in_powers_of_ten": 2.1, "in_ωB97M-V": {"set_by": "the products' parting", "ΔH_kJ_per_mol": 173, "log10_of_the_prefactor_of_exp(−ΔH/RT)_per_s": 20.3}}}, "species": [{"species": "[ZnCl(NEtMe)]2", "name": "chloro(ethylmethylamido)zinc dimer", "formula": "C6H16Cl2N2Zn2", "spin": "singlet", "starts_relaxed": {"by the learned potential": 64, "by DFT, until clearly higher": 1}, "in_PBE0-D3(BJ)": {"bonds_to_the_centre": [{"ligand": "Cl", "count": 2, "distances_Å": {"Zn–Cl": 2.125}, "bond_order": 0.44, "relaxed_force_constant_N_per_m": 214, "ligand's_intrinsic_charge_e": -0.72}, {"ligand": "NEtMe", "count": 2, "binds": "bridging", "distances_Å": {"Zn–N": [2.008, 2.009]}, "sum_of_those_bonds'_orders": 0.57, "ligand's_intrinsic_charge_e": -0.63}], "angles_degrees": {"Cl–Zn–N": [133, 134], "N–Zn–N": [93]}, "distance_between_the_centres_Å": 2.766, "bond_order_between_the_centres": 0.0, "centre's_charge_e": {"intrinsic": 1.35, "Bader": 1.12}, "dipole_moment_D": 0.0, "highest_filled_level_eV": -7.03, "orbital_gap_eV": 6.38, "zero_point_energy_kJ_per_mol": 589.8, "entropy_at_298_K_J_per_mol_K": 568, "strongest_harmonic_infrared_bands_[cm⁻¹,km/mol]": [[392, 98], [492, 167], [1161, 91], [2998, 226], [3018, 93]], "atoms_Å": "Zn 0.000 0.000 0.000; Cl -1.260 -1.086 -1.322; C -0.136 3.155 -0.251; C 1.086 2.559 -0.915; N 1.495 1.312 -0.277; C 2.672 0.767 -0.946; H -0.996 2.479 -0.309; H 0.052 3.389 0.803; H -0.429 4.086 -0.737; H 1.913 3.281 -0.878; H 0.875 2.379 -1.978; H 2.470 0.558 -2.003; H 2.988 -0.167 -0.477; H 3.517 1.465 -0.899; Zn 1.636 1.414 1.724; Cl 2.898 2.498 3.046; C 1.773 -1.741 1.974; C 0.552 -1.145 2.638; N 0.142 0.102 2.001; C -1.035 0.646 2.671; H 2.633 -1.065 2.031; H 1.585 -1.975 0.920; H 2.067 -2.672 2.459; H -0.275 -1.867 2.602; H 0.763 -0.966 3.701; H -0.832 0.855 3.728; H -1.351 1.580 2.202; H -1.879 -0.053 2.623"}}, {"species": "ZnCl(NEtMe)", "name": "chloro(ethylmethylamido)zinc", "formula": "C3H8ClNZn", "spin": "singlet", "starts_relaxed": {"by the learned potential": 32, "by DFT, until clearly higher": 1}, "in_PBE0-D3(BJ)": {"bonds_to_the_centre": [{"ligand": "Cl", "count": 1, "distances_Å": {"Zn–Cl": 2.075}, "bond_order": 0.49, "relaxed_force_constant_N_per_m": 259, "ligand's_intrinsic_charge_e": -0.69}, {"ligand": "NEtMe", "count": 1, "distances_Å": {"Zn–N": 1.793}, "bond_order": 0.54, "relaxed_force_constant_N_per_m": 364, "ligand's_intrinsic_charge_e": -0.65}], "angles_degrees": {"Cl–Zn–N": [179]}, "centre's_charge_e": {"intrinsic": 1.33, "Bader": 1.08}, "dipole_moment_D": 2.41, "highest_filled_level_eV": -6.07, "orbital_gap_eV": 5.32, "zero_point_energy_kJ_per_mol": 290.8, "entropy_at_298_K_J_per_mol_K": 392, "strongest_harmonic_infrared_bands_[cm⁻¹,km/mol]": [[1222, 73], [1280, 60], [2950, 76], [2965, 220], [2999, 44]], "atoms_Å": "Zn 0.000 0.000 0.000; Cl 1.694 -0.388 1.135; C -2.205 -1.903 -0.506; C -2.493 -0.590 -1.200; N -1.448 0.375 -0.989; C -1.684 1.638 -1.635; H -2.113 -1.763 0.577; H -1.278 -2.349 -0.880; H -3.004 -2.625 -0.673; H -3.456 -0.193 -0.838; H -2.629 -0.773 -2.278; H -1.780 1.527 -2.725; H -2.608 2.114 -1.276; H -0.866 2.337 -1.451"}}], "notes_on_the_results": {"doubts": ["ωB97M-V's reaction energy is 26 kJ/mol below CCSD(T)'s 212 (both electronic), so the main value is unsure."], "remarks": ["The dimer is bridged by 2 NEtMe."]}, "run_times": ["search over shapes, conformers and spins, with the learned potential OrbMol-v2, 2 runs (14 to 28 atoms): 45 to 329 s each on 4 vCPUs (AMD EPYC).", "PBE0-D3(BJ) relaxations and vibrations, in the DFT code (28 atoms): 216 s on 16 vCPUs (AMD EPYC).", "single points in four functionals, with PBE0's charges and bond orders, in the DFT code (28 atoms): 109 s on 16 vCPUs (AMD EPYC).", "PBE0-D3(BJ) relaxations and vibrations, in the DFT code (14 atoms): 59 s on 8 vCPUs (AMD EPYC).", "single points in four functionals, with PBE0's charges and bond orders, in the DFT code (14 atoms): 59 s on 8 vCPUs (AMD EPYC).", "CCSD(T) in a triple-zeta basis, and MP2 in a quadruple-zeta one, in the DFT code (28 atoms): 66 s on one H200.", "CCSD(T) in a triple-zeta basis, and MP2 in a quadruple-zeta one, in the DFT code (14 atoms): 134 s on 16 vCPUs (AMD EPYC)."]}